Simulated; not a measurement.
{"formula": "Y3CoC4", "space_group": "P-1", "property": "relaxed structure and formation energy", "method": {"name": "r²SCAN", "program": "dft", "known_error": "On alloys and other crystals with few anions or none in our tests, it missed measured formation enthalpies by 0.05 eV per atom and volumes by 1.5% on average. Its competing phases and elements may have used any of our builds. Put on one zero, their energies agreed within 0.13 meV per atom in nine of ten, but about one magnetic run in fifty ended in another state."}, "notes": ["A learned potential took the relaxation's first steps, and DFT finished it. No distortion of lower symmetry was looked for, except any that an order of spins or orbitals brings, so the crystal may be unstable against one.", "The hull is built from a list of measured and predicted phases of these elements, in the same method. Most of those were relaxed by a learned potential and then loosely by DFT, which in a few left the potential's cell as it was.", "In our tests the cohesive energies of 22 transition metals missed by 0.4 eV per atom on average, and a compound carries its elements' errors in proportion.", "The states at the Fermi level are averaged over about 0.1 eV.", "A label such as Y1 counts that element's sites, in the structure's order.", "The crystal's structure is within 0.1 Å of space group C2/m.", "The formation energy is relative to hcp Y (ferromagnetic in r²SCAN, unlike the real metal; the moments lower that metal by about 40 meV per Y atom), ferromagnetic fcc Co (lower in r²SCAN than its usual form) and graphite.", "r²SCAN puts the magnetic metals Cr, Fe and Co too low in energy beside many of their compounds, so one that has been made can seem unstable, most of all where that element is among its competing phases. In our tests, the formation energies of CoSb, Co₂P, Zr₂Co, HfCo₂, FeGe, FeSi and Cr₃Si lay about 0.1 to 0.2 eV per atom above measured ones, but those of Pt's alloys with Cr or Fe (CrPt₃, FePt, FePt₃ and Fe₃Pt) lay about as far below."], "values": {"formation_energy_eV_per_atom": -0.341, "energy_above_hull_meV_per_atom": 93, "cohesive_energy_eV_per_atom": 6.28, "band_gap_eV": 0.0, "states_at_fermi_level_per_eV_per_atom": 0.25, "unenhanced_sommerfeld_coefficient_mJ_per_K2_per_mol_of_atoms": 0.59, "density_g_per_cm3": 5.37, "volume_Å3_per_atom": 14.44, "magnetic_order": "none", "dimensions_of_bonding": 3, "is_polar": false, "nearest_neighbours_Å": {"C–C": 1.35, "Co–C": 1.79, "Y–C": 2.4}, "neighbours": {"Y1": "4 C (2 at 2.60 and 2 at 2.61 Å), 4 Co (2 at 2.70 and 2 at 2.71 Å) and 2 Y at 3.26 Å [4 more C at 3.28 to 3.30 Å]", "Y2": "7 C at 2.40 to 2.75 Å, 7 Y at 3.26 to 3.58 Å and 2 Co at 3.36 and 3.37 Å [2 more C at 3.51 to 3.52 Å]", "Co": "2 C at 1.79 Å (180° apart) and 4 Y (2 at 2.70 and 2 at 2.71 Å)", "C1": "1 C at 1.35 Å and 5 Y at 2.40 to 2.75 Å", "C2": "1 C at 1.35 Å, 1 Co at 1.79 Å (C–C–Co 178°) and 4 Y (2 at 2.57, 1 at 2.60 and 1 at 2.61 Å)"}, "shortest_distances_of_other_pairs_Å": {"Co–Co": 3.58}, "lowest_mixture_of_other_formulas": [{"formula": "Y3C4", "space_group": "P4/mnc", "share_of_atoms": 0.583, "formation_energy_eV_per_atom": -0.475, "structure_is_from": "the Materials Project"}, {"formula": "YCoC", "space_group": "P4_2/mmc", "share_of_atoms": 0.25, "formation_energy_eV_per_atom": -0.37, "structure_is_from": "the Materials Project"}, {"formula": "YCoC2", "space_group": "Cc", "share_of_atoms": 0.167, "formation_energy_eV_per_atom": -0.387, "structure_is_by_analogy": true}], "energy_above_that_mixture_meV_per_atom": 93}, "structure": {"cell": {"a": 3.576, "b": 4.063, "c": 8.242, "alpha": 98.77, "beta": 102.33, "gamma": 90.09}, "sites": [["Y", "1a", 0, 0, 0], ["Y", "2i", 0.1783, 0.7092, 0.3555], ["Co", "1e", 0.5, 0.5, 0], ["C", "2i", 0.3276, 0.7804, 0.6575], ["C", "2i", 0.4034, 0.6664, 0.8068]], "relaxed_in": "r²SCAN", "before_relaxation": {"source": "a calculated one from the Alexandria database", "space_group": "P-1", "cell": {"a": 3.58, "b": 4.091, "c": 8.252, "alpha": 98.78, "beta": 101.01, "gamma": 90.6}, "sites": [["Y", "1a", 0, 0, 0], ["Y", "2i", 0.1814, 0.7108, 0.3559], ["Co", "1e", 0.5, 0.5, 0], ["C", "2i", 0.3216, 0.7813, 0.657], ["C", "2i", 0.404, 0.6683, 0.8056]]}}, "notes_on_the_results": {"notes": ["Through its 4 C, Y1 shares edges with 4 Y, and corners with 4 Y (Y–C–Y 173°). Through its 7 C, Y2 shares faces with 2 Y, edges with 7 Y, and corners with 6 Y. That count leaves out Co.", "Another structure of this formula, one built by analogy with a form of Sc₃CoC₄, in space group Immm, lies 19 meV per atom above the crystal.", "No lower state came from starting with parallel or opposed spins.", "Its electrons could fill whole bands, but these overlap the next by at least 0.76 eV."]}, "run_times": {"relaxation_and_ground_state": ["The learned potential PET-OMat, first guess at the structure, which DFT may not use (8 atoms): 9 s on 4 vCPUs (AMD EPYC).", "r²SCAN single point, 4 runs (8 atoms): from 13 s (320 k-points, light settings) to 16 s (96 k-points, spin-polarised) on 4 vCPUs (AMD EPYC), summing to 57 s.", "r²SCAN single point, 8 runs (light settings): from 7 s (8 atoms, 360 k-points) to 20 s (16 atoms, 160 k-points, spin-polarised) on 16 vCPUs (AMD EPYC), summing to 1.7 min.", "r²SCAN relaxation, 2 runs (8 atoms): 21 s (360 k-points, 9 steps) and 33 s (770 k-points, 7 steps) on 16 vCPUs (AMD EPYC).", "r²SCAN single point with band energies (8 atoms, 384 k-points, bands at 931 k-points): 15 s on 16 vCPUs (AMD EPYC).", "Together these used 51 vCPU-minutes."]}}